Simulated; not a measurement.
{"formula": "Cu3Au", "space_group": "Pm-3m", "property": "dilute substitutional solute", "of": {"solute": "Mn"}, "method": {"name": "r²SCAN supercell, relaxed in a fixed cell and corrected for its strain", "program": "dft", "known_error": "In pure non-magnetic metals, plain r²SCAN missed 22 measured heats of solution by 0.13 eV on average and up to 0.5, 32 changes of volume by 0.6 Å³ and up to 3.8, with transition metals' the worst, and 18 bindings with a vacancy by 0.07 eV and up to 0.2, and all three heats at saturation were 0.3 to 0.7 eV too high; no compound was checked."}, "notes": ["One atom of Mn took the place of one of Cu or Au in a supercell of 64 atoms that repeats every 10.6 Å, and the atoms were relaxed in the fixed cell. Each of two unlike sites was calculated.", "The values leave out spin–orbit coupling."], "values": {"replaces": "Cu", "heat_of_solution_from_its_element_eV": -0.2, "chemical_potential_of_the_replaced_atom_for_that_heat_from_its_element_eV": -0.03, "heat_of_solution_at_saturation_eV": 0.4, "change_of_volume_Å3_per_solute_atom": 3.7, "solute_moment_μB": 4.1}, "structure": {"cell": {"a": 3.734}, "sites": [["Cu", "3c", 0, 0.5, 0.5], ["Au", "1a", 0, 0, 0]], "relaxed_in": "r²SCAN", "starting_structure": "a measured one from the Crystallography Open Database"}, "ground_state": {"method": "r²SCAN", "program": "dft", "energy_above_hull_meV_per_atom": 0, "magnetic_order": "none"}, "notes_on_the_results": {"notes": ["Its heat of solution on Cu is −0.20 eV, counted from antiferromagnetic δ-Mn (space group Im-3m, lower in r²SCAN than its usual form), so dissolving it gives off heat. That is for the growth of the host that favours the solute most, with a chemical potential, counted from the element at 0 K, of −0.03 eV for Cu, in equilibrium with solid CuAu from the Materials Project. The heat would be 0.12 eV on Au, in the growth that favours each. So those differences needn't be site preferences. The Mn prefers the site of Cu to that of Au by 0.40 eV where the host is grown poorest in Cu, and the site of Cu to that of Au by 0.29 eV where it is poorest in Au. At saturation the heat on Cu is 0.40 eV, with chemical potentials, counted from the elements at 0 K, of −0.57 eV for Mn and 0.00 eV for Cu, in equilibrium with elemental Cu and solid MnAu₂ from the Materials Project. The higher the heat at saturation, the less dissolves.", "With the Mn on Cu, relaxing moves the nearest atoms: 8 Cu by 0.03 Å outwards; 4 Au by 0.02 Å outwards. The Mn stays on the site, and as nearest neighbours has 4 Au at 2.66 Å and 8 Cu at 2.67 Å. By the cell's stress and the host's bulk modulus, each atom of Mn would swell the crystal by 3.7 Å³, or 28% of a mean atom's volume. The Mn has a moment of 4.06 μB. A real solute's may fluctuate or be screened, which this calculation can't show, and its size and heat depend on it. The cell has a net moment of 4.48 μB, along the solute's.", "On Au the Mn would change the volume by −2.3 Å³, has a moment of 3.96 μB, and has 12 Cu at 2.61 Å.", "No site between the atoms was calculated. Each cell was relaxed again after the Mn had been pushed 0.3 Å off its place, so that no symmetry could hold it. That gained no more than 0.02 eV. A lower form may still have been missed. Zero-point motion and the entropy of vibrations are left out."]}, "run_times": {"this_property": ["Choice of a supercell: 2 s on 16 vCPUs (Intel Xeon).", "r²SCAN single point, 3 runs (4 atoms, 3,456 k-points): 9 s each on 4 vCPUs (AMD EPYC), summing to 27 s.", "r²SCAN single point, 4 runs (64 atoms, spin-polarised): from 27 s (3×3×3 k-mesh) to 3.2 min (6×6×6 k-mesh) on 16 vCPUs (AMD EPYC), summing to 6.0 min.", "r²SCAN relaxation in a fixed cell, 8 runs (64 atoms, 3×3×3 k-mesh): from 19 s (4 steps) to 5.0 min (spin-polarised, 4 steps) on 16 vCPUs (AMD EPYC), summing to 13 min.", "Together these used 5.1 vCPU-hours.", "Its runs, timed or not, include those on the perfect crystal, but not any shared ones behind its elements' energies and its competing phases."]}}